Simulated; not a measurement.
{"formula": "Y4AuTeS2", "space_group": "P2/m", "property": "plasma frequency and Fermi velocity", "method": {"name": "r²SCAN", "program": "The DFT code and BoltzTraP2 26.3.1", "known_error": "In our tests on 28 metals, its plasma frequencies missed the measured ones by 13% in the median and were mostly too high, most of all in the magnets Fe and FeSn, at 1.7 and 2.6 times the measured."}, "notes": ["BoltzTraP2 interpolated the bands from 2169 irreducible k-points. The sums over the Fermi surface are at 300 K, without spin–orbit coupling. The plasma frequency is Drude's, unscreened. All electrons are taken to have one mean free path λ, which isn't calculated. Correlations that make electrons heavier are left out."], "values": {"plasma_frequency_eV": 2.97, "rms_fermi_velocity_1e5_m_per_s": 4.15, "resistivity_times_mean_free_path_1e-16_ohm_m2": 24.2, "lowest_plasma_frequency_eV": 2.34, "highest_plasma_frequency_eV": 3.25, "resistivity_times_mean_free_path_along_best_axis_1e-16_ohm_m2": 20.7, "resistivity_times_mean_free_path_along_worst_axis_1e-16_ohm_m2": 36.2}, "structure": {"cell": {"a": 7.033, "b": 3.981, "c": 7.296, "beta": 107.97}, "sites": [["Y", "2m", 0.2276, 0, 0.721], ["Y", "2n", 0.245, 0.5, 0.2669], ["Au", "1a", 0, 0, 0], ["Te", "1e", 0.5, 0.5, 0], ["S", "1f", 0, 0.5, 0.5], ["S", "1g", 0.5, 0, 0.5]], "relaxed_in": "r²SCAN", "starting_structure": "a calculated one from the Alexandria database"}, "ground_state": {"method": "r²SCAN", "program": "dft", "energy_above_hull_meV_per_atom": 69, "magnetic_order": "none"}, "notes_on_the_results": {"notes": ["The plasma frequency is 3.25 eV normal to the bc plane, 3.22 along b and 2.34 along c, with a root mean square of 2.97. On their own k-mesh, these sums have 0.48 states per eV and atom at the Fermi level.", "The resistivity times λ is 36.2 × 10⁻¹⁶ Ω m² at 2° from c and 20.7 across that direction, with a harmonic mean of 24.2."]}, "run_times": {"this_property": ["r²SCAN single point with band energies, 7 runs (8 atoms, 240 k-points): from 9 s (bands at 113 k-points) to 37 s (bands at 2,169 k-points) on 16 vCPUs, summing to 1.9 min.", "BoltzTraP2, band interpolation and Boltzmann transport, 4 runs (8 atoms, 5 bands): from 3 s (113 irreducible k-points) to 17 s (2,169 irreducible k-points) on 4 vCPUs, summing to 28 s.", "Together these used 33 vCPU-minutes."]}}